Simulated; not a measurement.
{"material": "amorphous Fe₅₇Si₂₀P₁₈B₅", "nominal_atomic_percent": {"B": 5.0, "Fe": 57.0, "P": 18.0, "Si": 20.0}, "how_its_cells_were_made": "The learned potential PET-OMat-S 1.0 cooled 4 melts of about 100 atoms (starting temperature 2200 to 2500 K) at 60 to 69 K/ps, with its pressure corrected to DFT's, to 45% of their starting temperature, and then to 300 K in a few ps. VASP, in r²SCAN at one k-point, with collinear spin from a ferromagnetic start, then relaxed each glass's atoms and volume at 0 K. So fast a quench leaves more disorder than a real glass has, and the composition may really crystallise or unmix.", "cell": "Number 2 of 4. One cell's values scatter about the glass's.", "atoms_in_the_cell": {"B": 5, "Fe": 59, "P": 19, "Si": 21}, "structure": {"method": "A learned potential's quench, relaxed in r²SCAN by VASP.", "cubic_cell_side_angstrom": 10.69, "positions_angstrom": {"B": [[9.02, 6.38, 2.78], [8.01, 9.18, 10.66], [10.58, 8.27, 0.57], [4.07, 1.79, 8.88], [10.67, 1.98, 5.42]], "Fe": [[3.17, 10.38, 9.79], [8.18, 4.57, 8.09], [6.45, 10.12, 4.46], [2.85, 7.83, 8.82], [0.06, 9.2, 7.37], [7.89, 0.77, 8.0], [0.87, 4.55, 2.58], [5.66, 6.33, 6.21], [10.24, 1.64, 10.43], [0.18, 7.12, 2.16], [0.15, 3.98, 5.18], [10.38, 10.51, 4.86], [4.56, 8.63, 4.84], [1.03, 0.87, 8.73], [8.69, 3.79, 10.61], [9.47, 1.98, 3.87], [4.55, 3.16, 1.12], [4.98, 6.54, 8.7], [5.74, 1.17, 2.28], [9.39, 8.04, 9.57], [5.89, 8.69, 7.09], [5.39, 0.26, 8.52], [7.47, 5.73, 1.47], [7.61, 6.11, 4.29], [6.18, 2.52, 9.25], [9.04, 2.79, 6.61], [8.8, 8.33, 3.82], [3.72, 0.49, 4.3], [6.04, 4.12, 3.26], [3.37, 5.21, 7.28], [9.6, 10.02, 0.82], [10.18, 6.55, 6.9], [5.79, 1.93, 4.97], [1.46, 2.22, 3.62], [1.5, 9.19, 1.44], [3.35, 6.56, 4.9], [6.28, 4.93, 10.04], [2.56, 2.16, 10.4], [10.4, 6.31, 4.33], [2.81, 3.0, 5.5], [1.07, 6.73, 10.54], [4.07, 7.45, 2.33], [6.79, 0.06, 10.53], [7.21, 9.72, 2.01], [6.77, 7.65, 10.15], [4.13, 3.91, 9.54], [3.49, 4.74, 3.01], [8.65, 7.78, 1.33], [3.05, 0.9, 1.89], [0.88, 2.56, 7.14], [6.86, 4.21, 5.74], [8.35, 1.47, 1.66], [10.19, 5.49, 9.12], [8.47, 9.47, 6.38], [3.2, 0.87, 7.24], [0.26, 0.74, 2.16], [1.5, 4.05, 9.11], [2.18, 9.23, 5.57], [8.91, 4.32, 3.31]], "P": [[0.64, 7.48, 8.56], [1.31, 0.34, 0.25], [10.66, 8.33, 5.36], [1.11, 4.99, 7.07], [9.1, 10.47, 3.03], [3.73, 7.55, 6.8], [8.1, 1.69, 10.09], [8.22, 6.03, 9.96], [8.93, 5.0, 5.86], [6.75, 2.4, 7.0], [2.33, 3.25, 1.66], [2.98, 2.99, 7.77], [2.86, 5.76, 9.61], [1.85, 5.08, 4.47], [7.38, 2.44, 3.54], [6.12, 7.73, 1.54], [10.07, 3.18, 8.73], [2.14, 9.74, 7.85], [7.0, 8.06, 5.26]], "Si": [[7.44, 9.29, 8.62], [4.97, 10.68, 6.19], [2.27, 6.22, 1.69], [1.97, 7.85, 3.54], [5.09, 5.42, 1.41], [4.79, 9.65, 2.71], [4.98, 8.86, 9.35], [4.76, 1.09, 0.1], [10.02, 0.7, 7.0], [3.25, 8.22, 0.35], [7.99, 0.95, 5.46], [1.73, 10.27, 3.5], [4.1, 2.58, 3.44], [6.84, 3.39, 1.2], [9.65, 10.35, 9.15], [5.33, 6.27, 3.79], [5.73, 4.5, 7.79], [4.59, 4.38, 5.22], [10.04, 5.33, 0.99], [1.72, 0.86, 5.58], [10.24, 2.95, 1.71]]}}, "density": {"method": "The volume that VASP's r²SCAN gave after the learned potential's quench.", "known_error": "Against 31 measured amorphous metals it was 3% high on average, and its root-mean-square error in a change was 9%.", "g_per_cm3": 6.15}}